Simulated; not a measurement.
{"formula": "InOF", "space_group": "Fddd", "property": "phonon spectrum", "method": {"name": "harmonic phonons by finite displacements in r²SCAN", "program": "Our DFT code for the forces and phonopy 4.13 for the interpolation, with our own scripts for the force constants and sums", "known_error": "In our tests of r²SCAN, 11 of 136 crystals with a measured structure had an imaginary mode, and in 7 crystals whose lowest mode was at 20i to 73i cm⁻¹, VASP's lay within 9 cm⁻¹ of it."}, "notes": ["The force constants are from frozen waves at 5 distinct wavevectors, on a superlattice that is at least 10 Å across.", "The LO–TO splitting is from Born charges and ε∞ found by perturbation theory in our DFT code with r²SCAN.", "The zone's boundary is listed only where a wave doubles the cell.", "The dispersion's lines are in the reciprocal axes of the conventional cell, and run from Γ up to the wave that doubles the primitive cell. A point with * is interpolated, which is least sure for the lowest branches, and can make a real mode imaginary. At ζ = 0 the longitudinal modes have their shift for that direction.", "A negative frequency is an imaginary one.", "Wavevectors q are in the reciprocal axes of the conventional cell.", "The remaining notes are on the crystal's structure and ground state.", "The gap of an oxide of Zn, Cd, In or tetravalent Sn in r²SCAN is often half the real one."], "caution": "Some of these results are doubtful; see the notes after them.", "structure": {"origin_choice": 2, "cell": {"a": 7.06, "b": 8.392, "c": 10.224}, "sites": [["In", "16f", 0.125, 0.4246, 0.125], ["O", "16g", 0.125, 0.125, 0.4884], ["F", "16c", 0, 0, 0]], "relaxed_in": "r²SCAN", "starting_structure": "a measured one from the Crystallography Open Database"}, "values": {"has_imaginary_modes": true, "most_imaginary_frequency_cm-1": -25, "most_imaginary_at": "Γ", "highest_frequency_cm-1": 618, "optical_frequencies_at_gamma_cm-1": [-25, 68, 76, 108, 129, 137, 163, 163, 176, 187, 189, 192, 198, 209, 257, 266, 277, 339, 350, 373, 374, 388, 401, 410, 427, 444, 478, 484, 492, 541, 578, 610, 612], "frequencies_at_zone_boundary_cm-1": {"q = (1/2, 1/2, 1/2)": [46, 70, 81, 82, 93, 99, 124, 132, 147, 153, 156, 167, 173, 192, 195, 217, 227, 238, 239, 249, 339, 356, 380, 396, 407, 430, 440, 459, 462, 500, 501, 529, 546, 580, 591, 617], "q = (0, 0, 1)": [46, 46, 75, 75, 107, 107, 123, 123, 139, 139, 145, 145, 170, 170, 195, 195, 234, 234, 278, 278, 346, 346, 360, 360, 364, 364, 422, 422, 510, 510, 513, 513, 583, 583, 613, 613], "q = (1, 0, 0)": [78, 78, 99, 99, 100, 100, 143, 143, 149, 149, 162, 162, 169, 169, 198, 198, 221, 221, 262, 262, 382, 382, 394, 394, 424, 424, 442, 442, 502, 502, 519, 519, 548, 548, 589, 589], "q = (0, 1, 0)": [86, 86, 114, 114, 126, 126, 127, 127, 143, 143, 150, 150, 176, 176, 195, 195, 208, 208, 257, 257, 393, 393, 401, 401, 405, 405, 469, 469, 470, 470, 541, 541, 546, 546, 590, 590]}, "dispersion_cm-1": {"(ζ, 0, 0)": {"ζ = 0": [0, 0, 0, 66, 68, 108, 108, 129, 137, 163, 176, 187, 187, 189, 192, 198, 209, 257, 266, 277, 339, 364, 373, 374, 388, 401, 410, 444, 461, 478, 492, 541, 578, 585, 610, 612], "ζ = 1/2*": [40, 54, 90, 94, 106, 110, 118, 121, 125, 140, 151, 179, 183, 183, 205, 224, 233, 237, 246, 253, 367, 373, 376, 390, 396, 431, 433, 444, 456, 485, 505, 535, 555, 576, 601, 606], "ζ = 1": [78, 78, 99, 99, 100, 100, 143, 143, 149, 149, 162, 162, 169, 169, 198, 198, 221, 221, 262, 262, 382, 382, 394, 394, 424, 424, 442, 442, 502, 502, 519, 519, 548, 548, 589, 589]}, "(0, ζ, 0)": {"ζ = 0": [-25, 0, 0, 0, 76, 89, 108, 129, 137, 163, 163, 176, 187, 189, 192, 198, 209, 257, 266, 277, 339, 350, 373, 388, 401, 410, 427, 444, 478, 484, 492, 506, 578, 594, 610, 612], "ζ = 1/2*": [64, 66, 79, 97, 105, 107, 122, 134, 135, 136, 150, 152, 161, 182, 203, 205, 229, 245, 251, 266, 365, 377, 380, 400, 401, 412, 446, 446, 479, 488, 492, 512, 570, 591, 594, 604], "ζ = 1": [86, 86, 114, 114, 126, 126, 127, 127, 143, 143, 150, 150, 176, 176, 195, 195, 208, 208, 257, 257, 393, 393, 401, 401, 405, 405, 469, 469, 470, 470, 541, 541, 546, 546, 590, 590]}, "(0, 0, ζ)": {"ζ = 0": [-25, 0, 0, 0, 68, 76, 129, 137, 140, 163, 163, 181, 187, 189, 192, 198, 209, 262, 266, 277, 339, 350, 373, 374, 388, 401, 427, 444, 469, 484, 492, 541, 578, 583, 610, 612], "ζ = 1/2*": [20, 43, 51, 70, 87, 100, 114, 129, 137, 145, 154, 157, 177, 180, 181, 216, 219, 262, 269, 271, 342, 349, 365, 365, 374, 396, 414, 432, 485, 490, 514, 532, 580, 584, 611, 613], "ζ = 1": [46, 46, 75, 75, 107, 107, 123, 123, 139, 139, 145, 145, 170, 170, 195, 195, 234, 234, 278, 278, 346, 346, 360, 360, 364, 364, 422, 422, 510, 510, 513, 513, 583, 583, 613, 613]}}, "density_of_states": {"bin_width_cm-1": 40, "percent_of_modes": [0, 6, 12, 13, 10, 8, 6, 0, 3, 8, 7, 6, 6, 4, 5, 4], "percent_imaginary": "<0.1"}, "mean_frequency_cm-1": null, "zero_point_energy_meV_per_atom": null, "vibrational_entropy_J_per_K_mol_atoms": null, "isochoric_heat_capacity_J_per_K_mol_atoms": null}, "ground_state": {"method": "r²SCAN", "program": "our DFT code", "energy_above_hull_meV_per_atom": 0, "magnetic_order": "none"}, "notes_on_the_results": {"notes": ["There are imaginary modes at 1 of the 5 wavevectors that were calculated. The lowest calculated mode is 25i cm⁻¹ at Γ. It has 78% of its kinetic energy on F and 20% on In. F moves furthest. So the crystal would probably distort at 0 K, unless zero-point motion prevents it. Heat can make such a structure stable, which harmonic phonons can't show.", "The optical frequencies at Γ are without the shift of the longitudinal modes, which takes none above the highest.", "The sums over the modes don't count as values, since they need every mode to be real. With every imaginary mode taken as a real one of the same size, the sums over the zone give a mean frequency of 295 cm⁻¹, a zero-point energy of 54.9 meV per atom, and at 298 K an entropy of 23.8 and a heat capacity of 20.5 J/(K·mol of atoms). The lowest gap in the spectrum runs from 278 to 336 cm⁻¹."]}, "run_times": {"this_property": ["Our DFT code, r²SCAN single point (12 atoms, 6×6×6 k-mesh): 15 s on 4 vCPUs (AMD EPYC).", "Our DFT code, r²SCAN single point, 50 runs: from 8 s (12 atoms, 6×6×6 k-mesh) to 25 s (24 atoms, 108 k-points) on 16 vCPUs (AMD EPYC), summing to 14 min.", "Our DFT code, r²SCAN DFPT permittivity and Born charges with their ground state (12 atoms, 96 k-points, further k-points of its own for the field's response): 93 s on 4 vCPUs (Intel Xeon Platinum 8375C).", "phonopy, phonon spectrum and thermal properties from given force constants (12 atoms): 11 s on 4 vCPUs (Intel Xeon).", "phonopy, phonon density of states from given force constants (12 atoms): 4 s on 4 vCPUs (Intel Xeon).", "phonopy, phonon dispersion from given force constants (12 atoms): 2 s on 4 vCPUs (Intel Xeon).", "Together these used 3.9 vCPU-hours."]}}